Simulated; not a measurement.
{"formula": "LaNi2Al", "space_group": "Pmmn", "property": "electric field gradients and quadrupole couplings", "method": {"name": "r²SCAN", "program": "our DFT code", "known_error": "In our tests on 74 crystals, 83 quadrupole couplings of various elements lay typically 10% from the measured ones, and within 25% four times in five, though small ones can be far off."}, "notes": ["The gradients are for atoms at rest. Vzz is the tensor's principal value of largest size. A coupling is the size of eQVzz/h, for the isotope's tabulated quadrupole moment Q (Stone, IAEA, INDC(NDS)-0833, 2021).", "The gradient at Ni is less sure than the known error says. In our repeats of gradients over 0.3 × 10²¹ V/m² that passed our other checks, our DFT code's and VASP's sizes differed by over a quarter at 17 of 48 sites of Ni and 12 of 44 of Ir, against 4% of all others."], "caution": "Some of these results are doubtful; see the notes after them.", "structure": {"origin_choice": 2, "cell": {"a": 4.218, "b": 6.596, "c": 5.32}, "sites": [["La", "2a", 0.25, 0.25, 0.1444], ["Ni", "4e", 0.25, 0.061, 0.6208], ["Al", "2b", 0.25, 0.75, 0.3748]], "relaxed_in": "r²SCAN", "starting_structure": "a calculated one from the Alexandria database"}, "values": {"sites": {"La": {"Vzz_1e21_V_per_m2": -10.6, "asymmetry": 0.23, "isotope": "139La", "quadrupole_coupling_size_MHz": 52.9, "highest_NQR_line_MHz": 11.3}, "Ni": {"Vzz_1e21_V_per_m2": 7.12, "asymmetry": 0.25, "isotope": "61Ni", "quadrupole_coupling_size_MHz": 27.9, "highest_NQR_line_MHz": 14.1}, "Al": {"Vzz_1e21_V_per_m2": 3.15, "asymmetry": 0.34, "Vzz_axis": "along c", "isotope": "27Al", "quadrupole_coupling_size_MHz": 11.2, "highest_NQR_line_MHz": 3.28}}}, "ground_state": {"method": "r²SCAN", "program": "our DFT code", "energy_above_hull_meV_per_atom": 7, "magnetic_order": "none"}, "notes_on_the_results": {"notes": ["By Löwdin's projections, Al's p orbital along the axis of Vzz holds 0.78 electrons, and the two across it 0.89 each on average. These counts move charge from anions to cations, so they compare only between sites with like neighbours, and to about 0.03 electron. In our tests an imbalance of under 0.2 electron followed the gradient poorly.", "At La and Ni, a coarser mesh of k-points may change the gradient by up to a quarter, or by 0.04 × 10²¹ V/m² where it is small.", "The remaining notes are on the crystal's structure and ground state.", "The crystal lies 7 meV per atom above another structure of this formula, one from Alexandria in space group R-3m."]}, "run_times": {"this_property": ["Our DFT code, r²SCAN single point with electric field gradients, 2 runs (8 atoms): 9 s (1,232 k-points) and 64 s (2,574 k-points) on 16 vCPUs.", "Our DFT code, r²SCAN single point (8 atoms, 630 k-points): 51 s on 4 vCPUs (Intel Xeon).", "Together these used 23 vCPU-minutes."]}}